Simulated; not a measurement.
{"formula": "CuMg4O5", "space_group": "I4/mmm", "property": "magnetic ordering temperature, exchange couplings and magnons", "method": {"name": "r²SCAN linear response, with a classical Monte Carlo", "program": "The DFT code and UppASD 6.0.2"}, "notes": ["These values belong to the calculated collinear order, which may well not be the real one, and another order would have others.", "The spins are turned slightly, with all the electrons free to relax, and the energy is mapped on E = −Σ J e·e over pairs of unit vectors, so a positive J favours parallel spins.", "The response leaves out the U with which the crystal was relaxed.", "The Curie–Weiss temperature is much rougher than an ordering temperature, and can have the wrong sign where couplings compete.", "A coupling's neighbours are the number of such pairs that an atom of its first site has, on average.", "An element's sites are numbered as they come in the structure.", "The remaining notes are on the crystal's structure and ground state.", "r²SCAN+U can choose the wrong magnetic order, or give one to a crystal that really has none."], "caution": "Some of these results are doubtful; see the notes after them.", "values": {"curie_temperature_K": 199, "mean_field_temperature_K": 443, "curie_weiss_temperature_K": 443, "model_keeps_the_order": true, "magnon_bandwidth_meV": 486, "mean_spins_with_what_they_induce_μB": {"Cu": 1.0}, "chief_couplings": [{"pair": "Cu–Cu", "distance_Å": 3.01, "neighbours": 4, "J_meV": 3.3}, {"pair": "Cu–Cu", "distance_Å": 4.25, "neighbours": 4, "J_meV": 29.3}, {"pair": "Cu–Cu", "distance_Å": 6.01, "neighbours": 4, "J_meV": -1.6}, {"pair": "Cu–Cu", "distance_Å": 8.51, "neighbours": 4, "J_meV": -1.7}]}, "structure": {"cell": {"a": 3.007, "c": 20.64}, "sites": [["Cu", "2a", 0, 0, 0], ["Mg", "4e", 0, 0, 0.1996], ["Mg", "4e", 0, 0, 0.4028], ["O", "2b", 0, 0, 0.5], ["O", "4e", 0, 0, 0.0987], ["O", "4e", 0, 0, 0.3007]], "relaxed_in": "r²SCAN+U (U = 3 eV on Cu)", "starting_structure": "a calculated one from the Materials Project"}, "ground_state": {"method": "r²SCAN+U", "program": "dft", "energy_above_hull_meV_per_atom": 42, "magnetic_order": "ferromagnetic", "kind_of_order_is_decided_in_this_method": false}, "notes_on_the_results": {"notes": ["An oxide or a halide without a gap is often a false metal, whose couplings can be far from the real crystal's.", "In this calculation it is a metal. The moment on O1 (0.20 μB) counts as induced, and not as a spin. Induced moments are by Hirshfeld's partitioning.", "All of one atom's couplings add up to: Cu +115 meV. The model fades them out between 12 and 24 Å, and each sum is of the faded ones, though the chief couplings are given whole.", "This order isn't quite stable in the model, but cooling it in UppASD finds nothing that is lower by a thousandth of its energy.", "In one direction its order has next to no stiffness, since its layers or chains are hardly coupled or since couplings cancel, and a lone layer or chain of such spins never quite orders. So the Monte Carlo's figure is only an estimate: the temperature at which the order spreads across the finite sample that was simulated, or across one of its layers. Whether and where the real crystal orders would depend on its anisotropy and on quantum fluctuations, which are left out.", "The magnons are from linear spin-wave theory without anisotropy, and some spins twist almost freely, at least in one direction, so no stiffness is given for the long waves. The higher magnons would be broadened by the electrons' spin flips. The model holds these small moments at a fixed size, so its magnons may be far off.", "The response is on a k-mesh of 1,152 points, with a smearing of 0.1 eV.", "Moments this small change their size as they turn, which the model leaves out, so the temperatures may be wrong by a factor of two or more.", "A metal's distant couplings converge slowly. In our test on 142 metals of up to 16 atoms, by the force theorem, a k-mesh 1.5 times as fine, with the couplings faded out by 36 Å, changed the mean-field temperature by a median 1%. It changed those stiffnesses and magnon speeds that we would give as values by a median 3%, and one in ten by over 14%, and it reversed the order's stability against small turns in 9 of the metals.", "The remaining notes are on the crystal's structure and ground state.", "Another structure of this formula, one from the Materials Project in space group C2/m, lies 15 meV per atom below the crystal.", "The magnetic order is undecided, since the lowest states are too close to rank with confidence.", "The Cu ions lie on a symmetry axis and, by a rough count from the net moment, may have their d level partly filled, and no run started from a Jahn–Teller distortion that alternates from ion to ion. So r²SCAN+U could have missed a gap that needs such a distortion, or an order of the orbitals or charges.", "The crystal comes out as a metal with its U, which suits insulators: a U favours moments, and an order of charges or orbitals that would open a gap can be missed."]}, "run_times": {"this_property": ["r²SCAN single point (10 atoms, 243 k-points, spin-polarised, light settings): 10 s on 4 vCPUs (AMD EPYC).", "r²SCAN single point with exchange couplings (10 atoms, 1,152 k-points, spin-polarised): 9.1 min on 4 vCPUs (Intel Xeon).", "UppASD, classical Heisenberg Monte Carlo temperature scan with the model's ground state and spin waves (1 spin and 309 couplings per cell, supercells of some thousands of spins): 4.9 min on 2 vCPUs (AMD EPYC).", "Together these used 47 vCPU-minutes."]}}